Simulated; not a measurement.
{"material": "amorphous SiO₂/largely crystalline HfO₂ with an oxide layer of 75% Dy and 25% Sm", "family": "dipole layers between amorphous silica and largely crystalline hafnia", "design": {"dopant": "Dy", "codopant": "Sm", "share": 25}, "added_cations_1e14_per_cm2": {"Dy": 5.44, "Sm": 1.81}, "method": "Learned potentials made this structure. NEP89 quenched the two films, and PET-MAD relaxed them, and then, with every mass set to 25 u, melted the middle of the stack at 5000 K, held it at 3200 K for 4.5 ps, cooled it to 1400 K in 9 ps and then to 100 K, and relaxed it. r²SCAN in our DFT code at 500 eV (PAW, Γ point, dipole correction) then relaxed it for up to 12 steps, towards 0.12 eV/Å. Atoms tagged 0 stayed where the potentials put them, and those tagged 2 moved as one body. The undoped stacks' and crystalline oxides' values were calculated beforehand in our DFT code, with the same PAW files. A threshold shift is the vacuum step of a blank, which is the same stack with a layer of HfO₂, less this stack's. The learned potential is poor for open 4f shells, so it melted Y in place of Dy, and only the DFT relaxation tells the two apart. There Dy is trivalent, with its 4f electrons held in the core, so their levels are left out of the gap. The learned potential is poor for open 4f shells, so it melted Y in place of Sm, and only the DFT relaxation tells the two apart. There Sm is trivalent, with its 4f electrons held in the core, so their levels are left out of the gap.", "check_against_measurements": "This method missed its check: for six elements, differences between mean shifts were 0.32 V off, where 0.25 was allowed and predicting no change gives 0.44. That supports a large change's direction, and not its size. The other quantities are unchecked. Measured with Dy alone, in other stacks: about −0.25 V from a 1 nm cap, of which an unknown share reached the interface (Van Elshocht et al., Journal of Vacuum Science and Technology B 27, 209, 2009). No measured shift was compared for Sm.", "limits": "There is no silicon channel, gate metal or fixed charge, and the layer was put at the interface by hand. The potentials have no explicit long-range electrostatics. PET-MAD's energies favour large dipoles more than r²SCAN's do, so it probably exaggerates differences between layers. The slab's free faces can set its gap. The melt's height is fixed by an assumed volume for each oxide, which the added thickness mostly repeats.", "note": "This is one small glass. Its step scatters from glass to glass by 0.6 to 1.2 V, depending on the layer, so only the mean of many is a prediction. A state's shares are as our DFT code divides it among the atoms, and another division would give other shares.", "caution": "Some of these results are doubtful; see the notes after them.", "zero_of_the_shifts": "The blank only adds HfO₂ to HfO₂, which should shift nothing, yet its vacuum step lies 0.26 ± 0.05 V from that of the stack with no layer, for an unknown cause. So the zero of these shifts is unsure by about that much, and those from the blank were mostly more negative than the measured ones.", "threshold_shift_of_all_cells_V": {"mean": -0.396, "standard_error": 0.062, "cells": 128, "mean_from_the_stack_with_no_layer": -0.131}, "r2SCAN": {"vacuum_step_hafnia_less_silica_eV": -0.959, "slab_gap_eV": 3.791, "highest_filled_state_shares": {"O": 0.95, "Si": 0.0, "Hf": 0.05, "Sm": 0.0, "Dy": 0.0}, "lowest_empty_state_shares": {"O": 0.47, "Si": 0.01, "Hf": 0.12, "Sm": 0.07, "Dy": 0.33}, "threshold_shift_V": 0.211, "largest_force_left_eV_per_angstrom": 0.099, "dopants": {"Dy": {"effective_coordination_number": 5.04, "oxygen_bond_angstrom": 2.229, "share_of_its_oxygens_on_Si": 0.48, "share_of_its_oxygens_on_Hf": 0.52}, "Sm": {"effective_coordination_number": 5.41, "oxygen_bond_angstrom": 2.347, "share_of_its_oxygens_on_Si": 0.25, "share_of_its_oxygens_on_Hf": 0.83}}, "Si_O_Si_bridges": 42, "oxygens_on_one_Si": 12, "O_O_bonds": 0}, "structure_from_the_learned_potentials": {"cell_angstrom": [10.5, 10.5, 29.0], "elements": "O Si Si O Si Si O O O O O O O O Si Si O Si O O Si O Si O O O O O O O O O Si Si Si Si O Si O O O O O O O O O Si Si Si O O Si O Si Si Si O O Si O Si O O O O O O O O Si O O O O Hf O Hf Hf O O Hf O O Hf O O O O O O O O O Hf O O O O Hf Hf O Hf Hf Hf O O Hf O Hf O O Hf Hf Hf O Hf O Hf Hf O Hf O O O O O O O O O O O O Hf O O Hf O O Hf Hf O O Sm O O O Dy Dy O O Dy O Dy O O Dy O Sm O Dy O O", "tags": "00111101010010011110101010000111100000111001111110000100010111100000100121211221211121122222111212121221122221222221121211111112212111122221121211111111111111111111", "positions_angstrom": [[3.792, 8.636, 7.621], [7.759, 6.128, 5.888], [9.648, 1.056, 9.342], [6.99, 1.059, 12.611], [10.423, 8.799, 8.862], [2.177, 9.148, 10.95], [2.529, 9.743, 5.691], [4.063, 5.335, 9.846], [0.84, 8.974, 7.495], [9.71, 7.339, 8.97], [9.82, 1.981, 8.023], [0.315, 0.647, 6.003], [0.691, 9.091, 10.255], [5.934, 2.507, 5.597], [5.158, 8.145, 8.362], [5.579, 0.676, 11.94], [6.484, 5.284, 10.922], [3.197, 0.989, 9.057], [1.636, 2.255, 12.327], [5.305, 6.587, 7.979], [0.561, 5.386, 14.577], [7.894, 6.068, 7.499], [4.95, 5.49, 11.267], [7.062, 10.428, 5.551], [6.555, 3.121, 9.537], [6.581, 5.103, 5.439], [7.075, 1.338, 7.749], [5.059, 8.904, 5.314], [7.426, 7.683, 5.478], [5.472, 8.364, 9.939], [5.196, 9.585, 12.293], [5.827, 0.784, 10.357], [7.477, 4.125, 10.414], [0.003, 4.905, 6.026], [1.467, 10.311, 6.776], [2.9, 5.617, 5.82], [6.392, 8.9, 7.619], [5.436, 4.038, 5.905], [4.012, 4.536, 12.137], [4.943, 6.932, 12.01], [9.4, 1.604, 13.072], [0.161, 3.307, 5.873], [8.515, 2.015, 5.7], [7.318, 8.096, 12.099], [2.083, 9.718, 12.505], [0.472, 1.323, 10.242], [2.856, 2.293, 9.955], [8.268, 1.844, 11.997], [6.071, 1.661, 8.996], [7.073, 1.446, 6.131], [10.377, 5.223, 7.625], [4.625, 1.343, 8.329], [3.629, 8.592, 5.985], [8.686, 4.884, 9.66], [6.535, 8.962, 5.98], [9.963, 1.967, 6.403], [4.356, 5.309, 8.244], [0.978, 4.047, 10.475], [9.2, 5.596, 5.305], [1.437, 2.547, 10.74], [3.102, 10.172, 10.03], [5.826, 8.224, 11.534], [9.38, 10.044, 8.809], [1.372, 5.433, 5.352], [4.016, 4.548, 5.233], [2.956, 5.472, 7.446], [5.168, 4.098, 7.52], [2.117, 0.875, 7.85], [1.712, 5.123, 13.459], [3.246, 7.139, 5.413], [9.157, 5.873, 8.478], [4.427, 1.425, 12.775], [4.241, 7.435, 23.767], [4.057, 8.375, 15.473], [0.744, 10.25, 23.722], [5.705, 7.814, 16.35], [4.619, 0.43, 18.665], [0.743, 3.63, 22.232], [4.244, 8.881, 22.244], [2.425, 7.831, 18.16], [5.995, 5.045, 21.75], [2.688, 9.939, 19.12], [4.374, 3.5, 20.114], [9.709, 8.807, 17.727], [4.242, 3.629, 22.234], [10.257, 1.301, 16.528], [10.009, 9.437, 15.034], [5.995, 10.295, 21.76], [0.742, 4.995, 23.707], [7.74, 10.249, 23.721], [7.745, 4.996, 23.707], [2.493, 5.044, 21.751], [7.73, 3.784, 20.098], [7.817, 8.915, 20.18], [2.167, 6.918, 19.888], [7.74, 2.191, 23.762], [8.277, 6.334, 19.191], [7.74, 7.436, 23.765], [2.935, 5.327, 18.985], [5.992, 6.291, 23.337], [6.004, 9.618, 19.511], [4.241, 2.189, 23.765], [0.743, 8.883, 22.247], [6.037, 4.661, 15.773], [8.664, 10.209, 16.511], [2.493, 2.515, 21.949], [9.493, 7.768, 21.955], [7.743, 8.882, 22.246], [9.491, 10.295, 21.765], [5.929, 1.414, 17.24], [5.992, 7.768, 21.954], [2.492, 10.296, 21.762], [9.492, 6.29, 23.337], [9.491, 1.048, 23.346], [2.492, 6.291, 23.337], [7.221, 0.083, 18.134], [9.428, 4.678, 19.521], [0.743, 2.192, 23.761], [9.426, 7.946, 19.523], [5.992, 1.044, 23.344], [7.721, 1.448, 16.104], [9.091, 3.056, 15.996], [1.284, 6.248, 15.828], [1.99, 1.338, 18.965], [0.702, 3.699, 20.103], [4.065, 8.789, 20.143], [5.888, 8.182, 18.255], [9.492, 2.516, 21.951], [4.247, 10.247, 23.719], [5.213, 5.925, 17.207], [4.244, 4.995, 23.707], [0.309, 6.351, 19.614], [0.972, 8.82, 20.08], [0.215, 3.889, 15.15], [2.524, 3.282, 19.429], [9.493, 5.044, 21.749], [5.991, 2.516, 21.95], [7.741, 3.63, 22.232], [2.493, 7.77, 21.954], [2.147, 10.101, 17.114], [1.69, 1.511, 16.804], [2.492, 1.046, 23.344], [6.04, 3.424, 17.483], [0.743, 7.436, 23.766], [0.635, 0.558, 13.442], [9.28, 3.959, 17.69], [7.994, 3.426, 11.769], [7.298, 8.988, 15.667], [8.2, 7.672, 14.026], [3.89, 10.199, 14.271], [6.614, 6.502, 15.057], [2.596, 7.615, 10.931], [2.047, 5.623, 11.372], [7.66, 3.921, 15.006], [3.054, 5.402, 16.81], [2.216, 1.255, 14.845], [2.449, 3.317, 17.373], [3.2, 3.133, 13.586], [8.484, 1.336, 10.437], [6.011, 4.844, 19.365], [4.206, 4.287, 15.192], [0.995, 8.346, 16.446], [9.845, 6.322, 14.091], [4.85, 0.909, 15.758]]}, "structure_after_r2SCAN": {"cell_angstrom": [10.5, 10.5, 29.0], "elements": "O Si Si O Si Si O O O O O O O O Si Si O Si O O Si O Si O O O O O O O O O Si Si Si Si O Si O O O O O O O O O Si Si Si O O Si O Si Si Si O O Si O Si O O O O O O O O Si O O O O Hf O Hf Hf O O Hf O O Hf O O O O O O O O O Hf O O O O Hf Hf O Hf Hf Hf O O Hf O Hf O O Hf Hf Hf O Hf O Hf Hf O Hf O O O O O O O O O O O O Hf O O Hf O O Hf Hf O O Sm O O O Dy Dy O O Dy O Dy O O Dy O Sm O Dy O O", "tags": "00111101010010011110101010000111100000111001111110000100010111100000100121211221211121122222111212121221122221222221121211111112212111122221121211111111111111111111", "positions_angstrom": [[3.792, 8.636, 7.621], [7.759, 6.128, 5.888], [9.667, 1.05, 9.338], [7.037, 1.052, 12.572], [10.416, 8.796, 8.86], [2.232, 9.058, 10.843], [2.529, 9.743, 5.691], [4.07, 5.295, 9.833], [0.84, 8.974, 7.495], [9.7, 7.337, 8.972], [9.82, 1.981, 8.023], [0.315, 0.647, 6.003], [0.695, 9.072, 10.254], [5.934, 2.507, 5.597], [5.158, 8.145, 8.362], [5.688, 0.57, 11.849], [6.541, 5.35, 10.731], [3.204, 0.973, 9.043], [1.58, 2.197, 12.238], [5.305, 6.587, 7.979], [0.719, 5.131, 14.289], [7.894, 6.068, 7.499], [5.031, 5.432, 11.215], [7.062, 10.428, 5.551], [6.552, 3.075, 9.56], [6.581, 5.103, 5.439], [7.075, 1.338, 7.749], [5.059, 8.904, 5.314], [7.426, 7.683, 5.478], [5.462, 8.339, 9.922], [5.377, 9.48, 12.257], [5.975, 0.64, 10.27], [7.499, 4.116, 10.362], [0.003, 4.905, 6.026], [1.467, 10.311, 6.776], [2.9, 5.617, 5.82], [6.392, 8.9, 7.619], [5.436, 4.038, 5.905], [4.212, 4.366, 12.04], [4.98, 6.868, 11.969], [9.379, 1.733, 13.191], [0.161, 3.307, 5.873], [8.515, 2.015, 5.7], [7.44, 7.948, 11.881], [2.214, 9.538, 12.418], [0.545, 1.248, 10.155], [2.889, 2.28, 9.94], [8.287, 1.929, 12.044], [6.077, 1.628, 8.984], [7.073, 1.446, 6.131], [10.377, 5.223, 7.625], [4.625, 1.343, 8.329], [3.629, 8.592, 5.985], [8.741, 4.814, 9.615], [6.535, 8.962, 5.98], [9.963, 1.967, 6.403], [4.356, 5.309, 8.244], [0.984, 4.009, 10.384], [9.2, 5.596, 5.305], [1.439, 2.512, 10.666], [3.137, 10.136, 9.976], [5.919, 8.118, 11.462], [9.361, 10.037, 8.83], [1.372, 5.433, 5.352], [4.016, 4.548, 5.233], [2.956, 5.472, 7.446], [5.168, 4.098, 7.52], [2.117, 0.875, 7.85], [2.003, 4.995, 13.303], [3.246, 7.139, 5.413], [9.157, 5.873, 8.478], [4.449, 1.267, 12.564], [4.433, 7.123, 23.314], [4.133, 8.054, 15.127], [0.936, 9.937, 23.27], [5.833, 7.555, 15.942], [4.79, 0.124, 18.294], [0.935, 3.317, 21.78], [4.436, 8.569, 21.792], [2.598, 7.542, 17.7], [6.187, 4.732, 21.298], [2.889, 9.665, 18.686], [4.578, 3.168, 19.682], [9.868, 8.536, 17.334], [4.434, 3.316, 21.782], [10.423, 0.908, 15.874], [10.029, 9.042, 14.618], [6.187, 9.982, 21.308], [0.934, 4.683, 23.255], [7.933, 9.937, 23.269], [7.937, 4.684, 23.255], [2.685, 4.731, 21.299], [7.946, 3.488, 19.647], [8.003, 8.555, 19.737], [2.372, 6.649, 19.448], [7.932, 1.879, 23.31], [8.5, 5.997, 18.654], [7.932, 7.124, 23.313], [3.217, 5.07, 18.602], [6.184, 5.979, 22.885], [6.194, 9.297, 19.103], [4.433, 1.877, 23.313], [0.935, 8.571, 21.795], [6.196, 4.422, 15.4], [8.754, 9.909, 16.156], [2.686, 2.202, 21.497], [9.685, 7.456, 21.503], [7.935, 8.57, 21.794], [9.684, 9.983, 21.313], [6.114, 1.188, 16.922], [6.184, 7.456, 21.502], [2.684, 9.983, 21.31], [9.684, 5.978, 22.885], [9.683, 0.736, 22.894], [2.684, 5.979, 22.885], [7.396, -0.197, 17.778], [9.63, 4.317, 19.001], [0.935, 1.879, 23.309], [9.622, 7.6, 19.098], [6.184, 0.732, 22.892], [7.853, 1.174, 15.76], [9.226, 2.719, 15.41], [1.29, 5.984, 15.603], [2.164, 1.067, 18.571], [0.889, 3.39, 19.656], [4.227, 8.446, 19.697], [6.107, 7.864, 17.852], [9.684, 2.204, 21.499], [4.439, 9.935, 23.266], [5.356, 5.697, 16.791], [4.436, 4.683, 23.255], [0.527, 6.028, 19.161], [1.161, 8.523, 19.632], [0.449, 3.599, 14.77], [2.733, 3.022, 19.021], [9.686, 4.731, 21.297], [6.183, 2.204, 21.498], [7.933, 3.318, 21.78], [2.685, 7.457, 21.502], [2.303, 9.872, 16.69], [1.773, 1.296, 16.486], [2.685, 0.734, 22.892], [6.232, 3.199, 17.088], [0.935, 7.123, 23.314], [0.618, 0.395, 13.342], [9.522, 3.509, 17.198], [7.959, 3.488, 11.77], [7.393, 8.758, 15.289], [8.433, 7.43, 13.72], [3.94, 9.97, 14.061], [6.81, 6.263, 14.702], [2.632, 7.534, 10.682], [2.163, 5.537, 11.234], [7.799, 3.695, 14.581], [3.195, 5.213, 16.428], [2.398, 1.081, 14.587], [2.591, 3.094, 16.983], [3.272, 2.939, 13.398], [8.603, 1.402, 10.51], [6.189, 4.702, 18.922], [4.355, 4.05, 14.919], [1.125, 8.102, 16.055], [10.029, 5.995, 13.65], [5.04, 0.643, 15.469]]}, "notes_on_the_results": {"known_limit": "Where our DFT code holds a lanthanide's 4f shell in the core, it uses pslibrary's PAW files with an added f projector. That projector was set by agreement with VASP, so a repeat in VASP isn't wholly independent. "}, "run_times": ["melt and quench of 2 cells with the learned potential PET-MAD, 64 runs (164 atoms): 2,102 to 5,793 s each on 4 vCPUs (AMD EPYC, Intel Xeon).", "r²SCAN relaxation in our DFT code, 128 runs (164 atoms): 162 to 1,256 s each on 16 vCPUs (AMD EPYC, Intel Xeon).", "HSE06 single point in our DFT code, 4 runs (164 atoms): 432 to 1,277 s each on 16 vCPUs (AMD EPYC, Intel Xeon)."]}